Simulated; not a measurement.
{"what": "Decomposition of MoOCl2 in the gas", "formula": "MoOCl2", "about": "The first step by which one uncharged molecule falls into two, in the gas, which competes with atomic layer deposition. Routes of several steps, chains of radicals, reactions between molecules and those on surfaces weren't searched, and any of them can be far faster. The molecule is a precursor, a co-reactant or a possible by-product of a cycle that deposits a conductor, and may never have been made. Formulas show which atoms are joined, and no multiple bonds.", "method": {"program": "The DFT code, in Gaussian basis sets, with all electrons and scalar relativity (X2C), but for the values that are marked as in plane waves.", "search": "The learned potential OrbMol-v2 searched each species' shapes, conformers and spins. It also ranked the breaking of every bond outside a ring, and the usual eliminations, in which an atom or group moves through a ring of up to six to another that then leaves. It sought the saddles of up to six with low products. DFT followed the loss of each ligand from a metal, and what the potential found likeliest of the rest. Retro-ene steps, those that break two bonds of a ring, and most within one alkyl group weren't searched.", "structures": "The lowest few forms of each low spin, and the saddles, were relaxed in PBE0-D3(BJ), which also gave the harmonic vibrations. That used x2c-TZVPPall on C and H, and the energies' basis on other atoms.", "energies": "Single points on those structures, each with a search for lower electronic states, in x2c-TZVPPall (quadruple zeta from K on) with added diffuse functions, and with no counterpoise correction. Open shells are unrestricted, and so is a singlet where that lowers it. Each species has the spin that is lowest in ωB97M-V, which is the main method, and a saddle has the molecule's. ωB97M(2) is a double hybrid, which can fail badly for a partly filled d shell.", "CCSD(T)": "On restricted Hartree–Fock orbitals, in x2c-TZVPPall, plus MP2's change on going to x2c-QZVPPall with added diffuse functions. Hf to Hg instead have cc-pwCVTZ-PP and cc-pwCVQZ-PP, with core potentials. The valence is correlated, with any shells just under it. It isn't extrapolated to a complete basis.", "plane_waves": "Four functionals that are used on metals' surfaces are shown for comparison, and enter no rate. They are PAW single points on the same structures and spins, with 10 Å or more between periodic images, and cutoffs centred on 510 or 570 eV. RPBE has no dispersion, and optB88-vdW is close kin to rev-vdW-DF2, so their agreement shows little.", "thermal_terms": "An ideal gas of rigid rotors with unscaled harmonic vibrations, in one conformer. The entropy of modes under about 100 cm⁻¹ is damped by Grimme's formula. All the methods share these terms, and the spin–orbit shift.", "charges_and_bond_orders": "Intrinsic charges come from the DFT code's own form of intrinsic atomic orbitals, and bond orders are Wiberg–Mayer indices in similar orbitals.", "rates": "A channel with a saddle has transition-state theory's rate, with no tunnelling. One without is a rough ceiling, as no path was calculated: the equilibrium constant, times the rate at which its products would rejoin at every collision of hard spheres 5 Å across. That ceiling and kT/h cap every channel. A barrier to rejoining, a change of spin or the need to line up can make the real rate lower by powers of ten. Each is then slowed to 100 Pa of N2 by Lindemann and Hinshelwood's formula, with strong collisions and harmonic states. They're forward rates alone, and an error of 10 kJ/mol changes one 8-fold at 300 °C. The shared entropies' error can be tenfold too, and isn't in the spread."}, "check_against_measurements": "On 30 measured transition metals' bond enthalpies (nearly all to F, Cl or methyl, and none of them to Zr or Hf), ωB97M-V is off by a mean of 18 kJ/mol (4.8%), and passes the marks that were set beforehand. Against 5 measured rates of silanes' and aluminium alkyls' eliminations at high pressure, the rates were off by a mean factor of 18.1 in ωB97M-V, 19.8 in PBE0-D3(BJ) and 86.0 in r²SCAN-D4. As free-energy barriers, in ωB97M-V, 8 differences between them of over 0.2 eV (0.68 on average) were 29% off, and 100% had the right sign. So ωB97M-V missed our pass mark (tenfold, with differences under 50% off and 85% right in sign). No transition metal's rate was checked, nor the slowing at low pressure.", "searched": {"starts_of_the_molecule": 42, "channels_ranked_by_the_learned_potential": 3, "saddles_sought": 0, "saddles_that_it_found": 0}, "channels": [{"reaction": "MoOCl2 → MoOCl + Cl", "how": "a ligand leaves the metal", "products_less_the_molecule": {"enthalpy_at_298_K_kJ_per_mol": {"ωB97M-V": 429.5, "PBE0-D3(BJ)": 426.9, "r²SCAN-D4": 434.0, "ωB97M(2)": 427.8, "CCSD(T)": 417.2}, "agreement": "They agree on its sign, and span 17 kJ/mol, or 4% of ωB97M-V's.", "the_same_in_plane_waves": {"rev-vdW-DF2": 441.8, "r²SCAN+rVV10": 435.2, "optB88-vdW": 436.4, "RPBE": 414.9}, "spin–orbit_shift_within_those_kJ_per_mol (self-consistent two-component PBE0's)": -3.7, "PBE0-D3(BJ)_entropy_at_298_K_and_1_bar_J_per_mol_K": 130}, "ceiling_on_the_forward_rate_at_300_°C": {"log10_per_s_in_100_Pa_of_N2": {"ωB97M-V": -25.4, "PBE0-D3(BJ)": -25.2, "r²SCAN-D4": -25.8, "ωB97M(2)": -25.3, "CCSD(T)": -24.4}, "in_ωB97M-V": {"at_high_pressure": {"log10_per_s": -22.5, "Arrhenius_energy_kJ_per_mol": 429, "log10_of_the_prefactor_per_s": 16.6}, "log10_of_the_share_of_10_Pa_of_this_reactant_that_this_step_alone_would_split_at_equilibrium": -14.1}}}, {"reaction": "MoOCl2 → MoCl2 + O", "how": "a ligand leaves the metal", "products_less_the_molecule": {"enthalpy_at_298_K_kJ_per_mol": {"ωB97M-V": 634.5, "PBE0-D3(BJ)": 626.5, "r²SCAN-D4": 658.9, "ωB97M(2)": 673.6, "CCSD(T)": 651.7}, "agreement": "They agree on its sign, and span 47 kJ/mol, or 7% of ωB97M-V's.", "the_same_in_plane_waves": {"rev-vdW-DF2": 723.1, "r²SCAN+rVV10": 662.4, "optB88-vdW": 710.9, "RPBE": 673.9}, "spin–orbit_shift_within_those_kJ_per_mol (self-consistent two-component PBE0's)": -1.0, "PBE0-D3(BJ)_entropy_at_298_K_and_1_bar_J_per_mol_K": 138}, "ceiling_on_the_forward_rate_at_300_°C": {"log10_per_s_in_100_Pa_of_N2": {"ωB97M-V": -43.2, "PBE0-D3(BJ)": -42.4, "r²SCAN-D4": -45.3, "ωB97M(2)": -46.6, "CCSD(T)": -44.7}, "in_ωB97M-V": {"at_high_pressure": {"log10_per_s": -40.6, "Arrhenius_energy_kJ_per_mol": 633, "log10_of_the_prefactor_per_s": 17.1}, "log10_of_the_share_of_10_Pa_of_this_reactant_that_this_step_alone_would_split_at_equilibrium": -23.3}}}], "these_channels_together": {"conditions": "10 Pa of the vapour in 100 Pa of N2. In ωB97M-V at 300 °C the fastest is MoOCl2 → MoOCl + Cl, which has only a ceiling. It's for single molecules, with no oligomer counted.", "fastest_of_them_at_300_°C": "the same in every method", "log10_of_the_ceiling_on_the_forward_rate_per_s": {"100 °C": {"ωB97M-V": -45.8, "PBE0-D3(BJ)": -45.4, "r²SCAN-D4": -46.4, "ωB97M(2)": -45.6, "CCSD(T)": -44.1}, "200 °C": {"ωB97M-V": -33.4, "PBE0-D3(BJ)": -33.1, "r²SCAN-D4": -33.9, "ωB97M(2)": -33.2, "CCSD(T)": -32.1}, "300 °C": {"ωB97M-V": -25.4, "PBE0-D3(BJ)": -25.2, "r²SCAN-D4": -25.8, "ωB97M(2)": -25.3, "CCSD(T)": -24.4}, "400 °C": {"ωB97M-V": -19.9, "PBE0-D3(BJ)": -19.7, "r²SCAN-D4": -20.2, "ωB97M(2)": -19.8, "CCSD(T)": -19.0}}, "spread_across_methods_in_powers_of_ten": {"100 °C": 2.3, "200 °C": 1.8, "300 °C": 1.4, "400 °C": 1.2}, "°C_at_which_the_ceiling_on_the_forward_rate_reaches_0.01_per_s": {"ωB97M-V": "over 800", "PBE0-D3(BJ)": "over 800", "r²SCAN-D4": "over 800", "ωB97M(2)": "over 800", "CCSD(T)": "over 800"}, "°C_at_which_MoOCl2 → MoOCl + Cl_alone_would_split_1%_of_10_Pa_of_its_reactant_at_equilibrium": {"ωB97M-V": "over 800", "PBE0-D3(BJ)": "over 800", "r²SCAN-D4": "over 800", "ωB97M(2)": "over 800", "CCSD(T)": "over 800"}}, "species": [{"species": "MoOCl2", "spin_in_ωB97M-V": "triplet", "spins_relaxed_in_DFT": ["singlet", "triplet"], "other_low_spins'_electronic_energies_over_it_kJ_per_mol": {"broken-symmetry singlet": {"ωB97M-V": 25.7, "PBE0-D3(BJ)": 27.3, "r²SCAN-D4": 17.3, "ωB97M(2)": 27.6}}, "in_PBE0-D3(BJ)": {"ligands": [{"ligand": "Cl", "count": 2, "distances_Å": {"Mo–Cl": [2.269]}, "summed_bond_order": 0.84, "intrinsic_charge_e": -0.41}, {"ligand": "O", "count": 1, "distances_Å": {"Mo–O": [1.641]}, "summed_bond_order": 2.09, "intrinsic_charge_e": -0.42}], "centre's_charge_e": {"intrinsic": 1.24, "Bader": 1.89}, "dipole_moment_D": 0.13, "highest_filled_level_eV": -7.51, "orbital_gap_eV": 4.01, "zero_point_energy_kJ_per_mol": 13.8, "entropy_at_298_K_J_per_mol_K": 337, "atoms_Å": "Mo 0.000 0.000 0.000; Cl 0.460 1.090 1.936; Cl -2.147 -0.151 -0.717; O 1.213 -0.675 -0.875"}}, {"species": "MoOCl", "spin_in_ωB97M-V": "quartet", "spins_relaxed_in_DFT": ["doublet", "quartet"], "other_low_spins'_electronic_energies_over_it_kJ_per_mol": {"broken-symmetry doublet": {"ωB97M-V": 37.3, "PBE0-D3(BJ)": 48.6, "r²SCAN-D4": 44.7, "ωB97M(2)": 48.1}}, "in_PBE0-D3(BJ)": {"ligands": [{"ligand": "Cl", "count": 1, "distances_Å": {"Mo–Cl": [2.282]}, "summed_bond_order": 0.8, "intrinsic_charge_e": -0.47}, {"ligand": "O", "count": 1, "distances_Å": {"Mo–O": [1.661]}, "summed_bond_order": 2.1, "intrinsic_charge_e": -0.49}], "centre's_charge_e": {"intrinsic": 0.96, "Bader": 1.43}, "atoms_Å": "Mo 0.000 0.000 0.000; Cl 1.632 1.374 0.809; O -1.044 0.012 -1.292"}}, {"species": "Cl", "spin_in_ωB97M-V": "doublet"}, {"species": "MoCl2", "spin_in_ωB97M-V": "quintet", "spins_relaxed_in_DFT": ["singlet", "triplet", "quintet"], "in_PBE0-D3(BJ)": {"ligands": [{"ligand": "Cl", "count": 2, "distances_Å": {"Mo–Cl": [2.262]}, "summed_bond_order": 0.94, "intrinsic_charge_e": -0.41}], "centre's_charge_e": {"intrinsic": 0.82, "Bader": 1.15}, "atoms_Å": "Mo 0.000 0.000 0.000; Cl -1.072 -1.553 1.249; Cl 1.321 -0.245 -1.821"}}, {"species": "O", "spin_in_ωB97M-V": "triplet", "other_low_spins'_electronic_energies_over_it_kJ_per_mol": {"broken-symmetry singlet": {"ωB97M-V": 85.8, "PBE0-D3(BJ)": 72.3, "r²SCAN-D4": 61.5, "ωB97M(2)": 87.5}}}], "relaxed_again_in_plane_waves": {"method": "From the same search, relaxed in rev-vdW-DF2 with the spin held, and with vibrations by finite differences. Its entropy is harmonic, at 1 bar, with softer modes raised to 50 cm⁻¹.", "species": [{"species": "MoOCl2", "in_rev-vdW-DF2": {"spin": "triplet", "entropy_at_298_K_J_per_mol_K": 341, "wavenumbers_cm⁻¹_(imaginary_as_negative)": "100 101 184 379 425 1011"}, "other_low_spins'_electronic_energies_over_it_kJ_per_mol": {"singlet": {"rev-vdW-DF2": 23.0, "r²SCAN+rVV10": 18.3, "optB88-vdW": 22.3, "RPBE": 27.0}}, "the_singlet_was_relaxed_as_a_closed_shell_and_its_energy_has_opposed_spins_in": ["rev-vdW-DF2", "r²SCAN+rVV10", "optB88-vdW", "RPBE"]}]}, "run_times": ["search over shapes, conformers and spins, with the learned potential OrbMol-v2, 3 runs (3 to 4 atoms): 20 to 25 s each on 4 vCPUs (Intel Xeon).", "rev-vdW-DF2 relaxations and vibrations in plane waves, in the DFT code (4 atoms): 1,730 s on 8 vCPUs (AMD EPYC).", "single points in four functionals in plane waves, in the DFT code, 8 runs (1 to 4 atoms): 57 to 308 s each on 8 vCPUs (AMD EPYC, Intel Xeon).", "PBE0-D3(BJ) relaxations and vibrations, in the DFT code, 5 runs (1 to 4 atoms): 5 to 1,291 s each on 4 vCPUs (AMD EPYC).", "single points in four functionals, with PBE0's charges and bond orders, in the DFT code, 8 runs (1 to 4 atoms): 4 to 155 s each on 4 vCPUs (AMD EPYC).", "survey of the ways to fall apart, with the learned potential OrbMol-v2 (4 atoms): 26 s on 4 vCPUs (AMD EPYC).", "PBE0 single points without and with spin–orbit coupling, in the DFT code, 5 runs (1 to 4 atoms): 3 to 34 s each on 4 vCPUs (AMD EPYC).", "CCSD(T) in a triple-zeta basis, and MP2 in a quadruple-zeta one, in the DFT code, 3 runs (3 to 4 atoms): 26 to 81 s each on 8 vCPUs (AMD EPYC).", "CCSD(T) in a triple-zeta basis, and MP2 in a quadruple-zeta one, in the DFT code, 2 runs (1 atoms): 3 s each on 4 vCPUs (AMD EPYC)."]}